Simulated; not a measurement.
{"formula": "Mn2CrV3(PO4)6", "space_group": "P1", "property": "a calculation that gave no result", "of": {"calculation": "the phonons' Boltzmann equation", "settings": {"functional": "r2SCAN+U", "temperature": 300, "grain": 100}}, "method": {"name": "the phonons' Boltzmann equation, for the crystal as relaxed in r²SCAN+U (U = 1.7 eV on Mn, 1 eV on Cr and 1 eV on V)", "program": "dft"}, "notes": ["The remaining notes are on the crystal's structure and ground state.", "In our tests on oxides, the gap in r²SCAN with a U missed measured ones by 0.5 eV on average, and was about as often too wide as too narrow.", "r²SCAN+U can choose the wrong magnetic order, or give one to a crystal that really has none.", "With a U, an order of the d orbitals can distort a crystal far more than it really does."], "caution": "The crystal's structure or ground state is in some doubt; see the notes after the results.", "structure": {"cell": {"a": 8.487, "b": 8.498, "c": 8.516, "alpha": 60.11, "beta": 60.24, "gamma": 60.23}, "sites": [["Mn", "1a", 0, 0, 0], ["Mn", "1a", 0.4989, 0.4992, 0.5004], ["Cr", "1a", 0.641, 0.6407, 0.6413], ["V", "1a", 0.1453, 0.1445, 0.1445], ["V", "1a", 0.3571, 0.3596, 0.3595], ["V", "1a", 0.8558, 0.8549, 0.8554], ["P", "1a", 0.0379, 0.4592, 0.753], ["P", "1a", 0.2506, 0.9588, 0.5419], ["P", "1a", 0.4589, 0.7514, 0.0373], ["P", "1a", 0.5422, 0.2494, 0.9585], ["P", "1a", 0.7517, 0.0374, 0.4592], ["P", "1a", 0.9583, 0.5414, 0.251], ["O", "1a", 0.0019, 0.3798, 0.1865], ["O", "1a", 0.0621, 0.2627, 0.9184], ["O", "1a", 0.0847, 0.935, 0.737], ["O", "1a", 0.117, 0.5091, 0.308], ["O", "1a", 0.1863, 0.002, 0.38], ["O", "1a", 0.2318, 0.4509, 0.5906], ["O", "1a", 0.2623, 0.916, 0.0635], ["O", "1a", 0.304, 0.1188, 0.5118], ["O", "1a", 0.3799, 0.185, 0.0003], ["O", "1a", 0.4145, 0.765, 0.552], ["O", "1a", 0.4493, 0.5867, 0.2315], ["O", "1a", 0.4895, 0.699, 0.8774], ["O", "1a", 0.5104, 0.3007, 0.119], ["O", "1a", 0.5519, 0.4138, 0.7648], ["O", "1a", 0.5875, 0.2313, 0.4501], ["O", "1a", 0.6187, 0.8175, 0.9965], ["O", "1a", 0.6991, 0.8774, 0.4889], ["O", "1a", 0.7381, 0.0837, 0.9332], ["O", "1a", 0.7645, 0.5513, 0.4147], ["O", "1a", 0.8179, 0.9943, 0.6195], ["O", "1a", 0.8778, 0.4902, 0.6997], ["O", "1a", 0.9172, 0.0631, 0.2635], ["O", "1a", 0.9366, 0.7368, 0.085], ["O", "1a", 0.9945, 0.619, 0.8204]], "relaxed_in": "r²SCAN+U (U = 1.7 eV on Mn, 1 eV on Cr and 1 eV on V)", "starting_structure": "a calculated one from the Materials Project"}, "ground_state": {"method": "r²SCAN+U", "program": "dft", "energy_above_hull_meV_per_atom": 1, "magnetic_order": "antiferromagnetic"}, "notes_on_the_results": {"notes": ["The conductivity isn't settled, since the calculation of too many of the first displaced supercells failed.", "The remaining notes are on the crystal's structure and ground state.", "The crystal's structure is within 0.1 Å of space group R3.", "The crystal's relaxation began in space group R3 with 36 atoms in the primitive cell, and didn't keep that symmetry."]}, "run_times": {"this_calculation": ["Drawing of randomly displaced supercells: 30 s on 4 vCPUs (Intel Xeon).", "r²SCAN+U single point, 2 runs (2×2×2 k-mesh, spin-polarised): 13 min (216 atoms) and 48 min (360 atoms) on 32 vCPUs (AMD EPYC).", "r²SCAN+U single point (216 atoms, 2×2×2 k-mesh, spin-polarised): 32 min on 16 vCPUs (AMD EPYC).", "r²SCAN+U single point, out of memory (360 atoms, 2×2×2 k-mesh, spin-polarised): 7.8 min on 32 vCPUs (Intel Xeon).", "Together these used 45 vCPU-hours."]}}